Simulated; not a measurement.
{"fragment": "AlH3", "formula": "AlH3", "face": "Al₃Ta(110)", "about": "Part of a network of reactions for the thermal atomic layer deposition of Al3Ta on itself. The slab was cut from the crystal at rev-vdW-DF2's lattice (a = 3.846, c = 8.550 Å), and is 8.1 Å thick, with its lowest 57% of atoms held and Al outermost. In rev-vdW-DF2 it had the lowest surface energy of 23 endings of 9 low-index faces that aren't polar, each in its smallest cell, at chemical potentials midway between those of the film's equilibria with its two neighbouring solids. In rev-vdW-DF2's tests of this slab with Cl, CO and an adatom, a finer k-mesh than the energies' moved an energy of adsorption by up to 0.01 eV (0.7%), a wider cell (where the site was the same) by 0.01 eV (0.6%), and more held layers by 0.04 eV (2.3%), where the percentages are of those energies' mean size.", "method": "Plane-wave PAW DFT. rev-vdW-DF2 made the structures and vibrations, from starts that learned potentials proposed, and r²SCAN+rVV10, optB88-vdW and RPBE are single points on those structures. optB88-vdW is close kin to rev-vdW-DF2, so their agreement shows little, and RPBE has no dispersion, so it binds large fragments too weakly. A star marks what is adsorbed. Each fragment is alone in its cell on a clean face, where a film that grows is crowded and rough. Energies are electronic, with no zero-point energy unless they say so. The slab is Al66Ta18, with its lowest 48 atoms held, in a cell of 1.40 nm² by 25 Å, with a dipole correction. Its k-mesh is 2×2 shifted for structures and 3×3 for energies, which are extrapolated from a Gaussian smearing of 0.2 eV. Each energy had a search for lower electronic states. rev-vdW-DF2's also tested for a magnet, and the other methods have spin only where it found one. Free molecules and solids were relaxed in rev-vdW-DF2 too, in cells and meshes of their own, and each method has one cutoff for them and the slab. Atoms count as bonded within 1.22 times the sum of their covalent radii plus 0.1 Å, and hollows of different stacking aren't told apart. Wavenumbers are with the slab held still, so by the reduced mass the stretch of a bond to one of its atoms is too low, by up to about half where that atom is much the lighter.", "search": "The learned potential PET-MAD relaxed 32 starts, which were made by docking it at random sites. It then tried 16 changes to the lowest. Another learned potential relaxed 96 more starts. DFT relaxed 2 of the proposed structures.", "known_errors": ["Against 9 binding energies of H, O and small molecules on Ru, Rh and Ir, derived from measurements, the mean absolute error was 0.33 eV (29% of the mean size) in rev-vdW-DF2, 0.49 (43%) in r²SCAN+rVV10, 0.33 (29%) in optB88-vdW and 0.29 (25%) in RPBE. In rev-vdW-DF2, all of them were too strong. RPBE's error is mostly that of NH₃ and two alkanes, which it binds too weakly or not at all. In rev-vdW-DF2, 7 differences between them of over 0.2 eV (0.61 on average) were 25% off, and 100% had the right sign. So rev-vdW-DF2 missed our pass mark (0.2 eV and 25%, with differences under 50% off and 85% right in sign). Trends between faces are barely tested. No measured case had a halogen, a precursor or a large ligand, or was on Mo or a compound.", "In all 26 whole reactions that were checked against tabulated enthalpies (of metal halides, carbonyls and RuO₄), all four methods put the way from the gaseous precursor to the film too far uphill, by a mean 1.6 to 1.9 eV a molecule (47% to 57% of the mean size). Their spread doesn't show this error, and how it's shared among the steps is unknown.", "A random 75 early fragments were searched again, about three times as hard and from another seed. In rev-vdW-DF2 that found a state over 0.1 eV lower (3% of a mean formation energy) in 6 of them, by at most 0.8 eV. The larger ones among them had had about 50 to 65 starts on PET-MAD, where later ones have 112."], "first_starts_that_became_something_else_on_PET-MAD": {"AlH2* + H*": 6}, "adsorption_energy_eV": {"reaction": "AlH3(g) → AlH3*", "rev-vdW-DF2": -2.15, "r²SCAN+rVV10": -2.44, "optB88-vdW": -2.09, "RPBE": -1.78, "range": "0.66 eV, 31% of their mean size (0.35 eV without RPBE)", "signs": "agree"}, "formation_energy_eV": {"reaction": "Al(solid) + 1.5 H2(g) → AlH3*", "rev-vdW-DF2": -0.77, "r²SCAN+rVV10": -0.89, "optB88-vdW": -0.88, "RPBE": -0.48, "range": "0.41 eV, 54% of their mean size (0.12 eV without RPBE)", "signs": "agree"}, "desorption": {"about": "Whole, by detailed balance with an ideal gas, assuming that every collision sticks with no barrier, on 15 sites a nm². It may react sooner. The adsorbate's atoms vibrate harmonically on a rigid slab, with imaginary modes and those under 50 cm⁻¹ raised to that, which understates the entropy of what is loosely bound.", "°C": [200, 300, 400], "rev-vdW-DF2_zero_point_change_on_adsorbing_eV": 0.1, "free_energy_of_adsorption_at_10_Pa_eV": {"rev-vdW-DF2": [-0.89, -0.64, -0.39], "r²SCAN+rVV10": [-1.18, -0.93, -0.68], "optB88-vdW": [-0.82, -0.57, -0.33], "RPBE": [-0.51, -0.26, -0.02]}, "log10_rate_constant_per_s": {"rev-vdW-DF2": [-5.3, -1.5, 1.1], "r²SCAN+rVV10": [-8.4, -4.0, -1.0], "optB88-vdW": [-4.6, -0.9, 1.6], "RPBE": [-1.3, 1.8, 4.0], "range": [7.1, 5.8, 5.0], "range_without_RPBE": [3.8, 3.1, 2.6]}}, "in_rev-vdW-DF2": {"bonded": "Al to 2 Al and 1 Ta; H to 1 Al (×2)", "bonds_to_the_slab_Å": {"Al1–Al(s)": [2.63, 2.64], "Al1–Ta(s)": [2.79], "H3–Al(s)": [1.74], "H4–Al(s)": [1.74]}, "own_bonds_Å": {"Al1–H2": 1.59, "Al1–H3": 1.79, "Al1–H4": 1.79}, "bader_charge_e": -0.88, "bader_charges_e": {"Al1": 1.5, "H2": -0.69, "H3": -0.84, "H4": -0.84}, "work_function_eV": {"clean": 4.01, "with_it": 4.26}, "d_band_centre_of_the_bonded_atoms_when_clean_eV": 0.47, "largest_move_of_a_slab_atom_Å": 0.12, "wavenumbers_cm-1": "173 179 275 362 464 525 662 1163 1191 1294 1351 1845", "poses_and_their_eV_above_it_on_the_structures_mesh": [["Al to 2 Al and 1 Ta; H to 1 Al (×2)", 0.0], ["Al to 4 Al and 1 Ta; H to 1 Al (×2)", 0.09]], "structure_Å": "Al1 0.00 0.00 1.51; H2 0.00 0.80 2.89; H3 -1.21 -1.29 1.76; H4 1.21 -1.29 1.76; Ta(s) 0.00 0.49 -1.24; Al(s) 1.44 -1.68 0.08; Al(s) -1.44 -1.68 0.08"}, "run_times": ["a search for a fragment's poses with the learned potential PET-MAD (88 atoms): 132 s on 16 vCPUs (Intel Xeon).", "relaxations with a learned potential, and not DFT (88 atoms): 13 s on one shared H100.", "rev-vdW-DF2 relaxation of a slab, 3 runs (84 to 88 atoms): 35 to 141 s each on 16 vCPUs (AMD EPYC, Intel Xeon).", "rev-vdW-DF2 single point on a slab, with a search for lower electronic states, 4 runs (84 to 88 atoms): 18 to 516 s each on 16 vCPUs (AMD EPYC, Intel Xeon).", "r²SCAN+rVV10 single point on a slab, with a search for lower electronic states, 2 runs (84 to 88 atoms): 110 to 126 s each on 16 vCPUs (AMD EPYC).", "optB88-vdW single point on a slab, with a search for lower electronic states, 2 runs (84 to 88 atoms): 29 to 102 s each on 16 vCPUs (AMD EPYC, Intel Xeon).", "RPBE single point on a slab, with a search for lower electronic states, 2 runs (84 to 88 atoms): 28 to 59 s each on 16 vCPUs (AMD EPYC, Intel Xeon).", "rev-vdW-DF2 force constants of an adsorbate by finite differences in the DFT code (88 atoms): 253 s on 16 vCPUs (AMD EPYC)."]}